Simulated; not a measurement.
{"formula": "Ta3NbFe2", "space_group": "P4/mmm", "property": "magnetocrystalline anisotropy and orbital moments", "method": {"name": "r²SCAN with spin–orbit coupling, in the projected form, by second variation, summed by tetrahedra", "program": "dft", "known_error": "On 20 ferromagnetic metals in our tests, given their measured structures and orders, it had the measured easy direction for 16 and the anisotropy constant within a factor of two for 10, but another order can reverse its sign. r²SCAN has no unique form for spins that can tilt. On 60 random magnets with small cells, in the DFT code but with smearing, older PAW data and coarser k-meshes, the spin–orbit part in its multicollinear form, which we trust less, differed from the projected form's by a median of 21%, and had the other sign for 6. In the projected form, second variation came within 10% of self-consistent runs for 56 of the 58 of those that had both."}, "notes": ["With so heavy an element, second variation can be a third off a self-consistent result.", "The anisotropy is for 0 K, and includes the dipolar energy. We haven't tested the orbital moments against measurements.", "An element's sites are numbered as they come in the structure.", "The remaining notes are on the crystal's structure and ground state.", "r²SCAN puts the magnetic metals Cr, Fe and Co too low in energy beside many of their compounds, so one that has been made can seem unstable, most of all where that element is among its competing phases.", "r²SCAN can give a metal moments that are too large, or that the real one lacks, and can choose the wrong order."], "caution": "The crystal's structure or ground state is in some doubt; see the notes after the results.", "structure": {"cell": {"a": 3.138, "c": 9.565}, "sites": [["Ta", "1a", 0, 0, 0], ["Ta", "2g", 0, 0, 0.3159], ["Nb", "1d", 0.5, 0.5, 0.5], ["Fe", "2h", 0.5, 0.5, 0.158]], "relaxed_in": "r²SCAN", "starting_structure": "a calculated one from the Alexandria database"}, "values": {"anisotropy_constant_MJ_per_m3": 3.56, "anisotropy_energy_meV_per_magnetic_atom": 1.0, "easy_axis": "c", "direction_is_clear_of_the_k_point_error": true, "orbital_moments_μB": {"spins along c": {"Ta1": -0.016, "Ta2": -0.009, "Fe": 0.058}, "spins along a": {"Ta1": -0.015, "Ta2": -0.014, "Fe": 0.057}}}, "ground_state": {"method": "r²SCAN", "program": "dft", "energy_above_hull_meV_per_atom": 72, "magnetic_order": "antiferromagnetic", "kind_of_order_is_decided_in_this_method": false}, "notes_on_the_results": {"notes": ["In the calculated order, spins are parallel out to 6.28 Å, and opposed in all of the Fe–Fe pairs at 6.54 Å and in none at 6.97 Å. The real crystal's pattern can be another.", "Spin–orbit coupling is added to the collinear state by second variation. In r²SCAN the spin moments within atomic spheres are Ta1 ±0.40, Ta2 ±0.21, Fe ±1.80 μB. The magnetic atoms are taken to be those of Fe.", "The easy axis is c. Spins at right angles to it, along a, cost 1.05 meV per magnetic atom more, so K = 3.56 MJ/m³, to within about 0.14 from the k-points and how they are summed.", "In meV per magnetic atom, the energy along a less that along c is made of +0.98 from spin–orbit coupling in second variation with smearing, +0.08 from removing the smearing and −0.01 from the dipolar fields between the atoms (without a sample's shape). Half the change in each element's spin–orbit energy is Ta +0.93, Nb +0.03, Fe −0.01. That splits what two elements cause together equally between them, and would add up to the first part if second order were exact.", "Orbital moments are means over a site's atoms, projected on orthogonalised (Löwdin) atomic orbitals, in second variation, and positive where parallel to the atom's spin.", "The dipolar part is summed over the spin density of the run without spin–orbit coupling. It leaves out each atom's field on itself, taking an atom to be all the points that lie nearest to it.", "In its projected form, r²SCAN sees the spin density only along the direction that is being tested, so a tilt of the spins away from that direction has no exchange field.", "The finest k-mesh has 1,568 points. The directions' energies are summed on it by tetrahedra, which have no smearing but converge more slowly with the k-mesh. The density, the spin and orbital moments and the elements' shares have a Gaussian smearing of 0.1 eV. The PAW data and the cutoff, of 561 eV, are the defaults of the DFT code.", "The remaining notes are on the crystal's structure and ground state.", "The magnetic order is undecided, since the lowest states are too close to rank with confidence."]}, "run_times": {"this_property": ["r²SCAN single point (12 atoms, 196 k-points, spin-polarised): 42 s on 4 vCPUs (Intel Xeon).", "NumPy and SciPy, dipolar sum over the spin density: 6 s on 4 vCPUs (Intel Xeon).", "r²SCAN single point with force-theorem magnetic anisotropy, continued from the converged state, 2 runs (12 atoms, 196 k-points, spin-polarised): 3.0 min and 8.0 min (1,568-point k-mesh for the non-self-consistent bands) on 4 vCPUs (Intel Xeon).", "Together these used 47 vCPU-minutes."]}}